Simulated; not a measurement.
{"formula": "Cs4In2S5", "space_group": "P-1", "property": "effective masses", "method": {"name": "r²SCAN+rVV10 without spin–orbit coupling or phonons, as the bare bands' conductivity masses, averaged over each edge's carriers at 300 K", "program": "The DFT code and BoltzTraP2 26.3.1", "known_error": "We have no test on bands as narrow as its holes', whose masses depend strongly on the functional, and whose real carriers often hop as small polarons, while in our tests the electrons' masses of 12 semiconductors were 8% off HSE06's."}, "notes": ["A carrier's mass is the harmonic mean over directions.", "The distance to the next band is the least at one k-point, among the states within 0.1 eV of the edge.", "A density-of-states mass gives the effective density of states at 300 K, and can lie under the conductivity mass where a band isn't parabolic.", "The remaining notes are on the crystal's structure and ground state.", "The gap in r²SCAN+rVV10 is typically 20 to 30% too narrow, by our tests."], "values": {"electron_mass_mₑ": 0.39, "electron_masses_by_direction_mₑ": {"at 7° from the normal to the ab plane": 0.33, "at 4° from [1−10]": 0.4, "at 17° from [110]": 0.47}, "electron_density_of_states_mass_mₑ": 0.38, "effective_density_of_conduction_states_at_300_K_per_cm3": 5.9e+18, "conduction_bottom_at": "Γ", "distance_to_the_next_conduction_band_eV": 0.75, "hole_mass_mₑ": 9.1, "hole_masses_by_direction_mₑ": {"at 9° from a": 4.1, "at 9° from the normal to the ab plane": 17, "at 6° from b": 36}, "hole_density_of_states_mass_mₑ": 6.2, "effective_density_of_valence_states_at_300_K_per_cm3": 3.8e+20, "valence_top_at": "Γ", "distance_to_the_next_valence_band_eV": 0.08}, "structure": {"cell": {"a": 7.738, "b": 9.718, "c": 11.177, "alpha": 73.41, "beta": 69.43, "gamma": 84.21}, "sites": [["Cs", "2i", 0.0076, 0.2885, 0.4084], ["Cs", "2i", 0.0413, 0.6863, 0.0468], ["Cs", "2i", 0.2649, 0.9734, 0.1618], ["Cs", "2i", 0.3681, 0.3239, 0.5957], ["In", "2i", 0.3827, 0.9106, 0.6675], ["In", "2i", 0.4664, 0.497, 0.1587], ["S", "2i", 0.2278, 0.0172, 0.8455], ["S", "2i", 0.2422, 0.608, 0.3149], ["S", "2i", 0.2904, 0.0099, 0.4629], ["S", "2i", 0.3204, 0.6453, 0.7295], ["S", "2i", 0.3348, 0.3494, 0.0603]], "relaxed_in": "r²SCAN+rVV10", "starting_structure": "a calculated one from the Materials Project"}, "ground_state": {"method": "r²SCAN+rVV10", "program": "dft", "energy_above_hull_meV_per_atom": 0, "magnetic_order": "none"}, "run_times": {"this_property": ["r²SCAN+rVV10 single point with band energies, 6 runs (22 atoms, 12 k-points): from 15 s (bands at 43 k-points) to 61 s (bands at 320 k-points) on 16 vCPUs (AMD EPYC), summing to 4.0 min.", "BoltzTraP2, band interpolation and Boltzmann transport (22 atoms, 10 bands, 414 irreducible k-points): 24 s on 4 vCPUs (AMD EPYC).", "Together these used 65 vCPU-minutes."]}}